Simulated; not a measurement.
{"formula": "C5H11N2O5P", "space_group": "P-1", "property": "orbital make-up of the electronic states", "method": {"name": "r²SCAN+rVV10, with Löwdin's projections of the states", "program": "our DFT code", "known_error": "In our tests on 61 crystals, our DFT code and VASP agreed within 0.05 eV on a centre and 1 point on a share nine times in ten, but another choice of orbitals often changes a share by 10 to 60% of itself, and typically moves a centre by 0.1 eV, or by 0.3 for an early metal's d and 0.7 for a metal's p."}, "notes": ["Our DFT code projects the states on free atoms' orbitals, made orthogonal by Löwdin's method, and our own script averages over energy, so counts and shares are approximate.", "A shell's centre is the mean energy of the middle 80% of its filled states, over all its element's atoms, and its marks are the means around their 10% and 90% points. Its count includes its share of the bonds, so a formally empty shell has one too.", "Energies are from the valence-band top, and states are counted down to −12 eV. A shell may have gaps between its marks, so its centre is a mean and needn't be a level. Weight in a distant band can pull a mark far out, and the centre too.", "The shares of the highest filled and the lowest empty state are means over any states that are degenerate with them. Those within 0.3 eV can differ, since a flatter band nearby can outweigh that state.", "The rest of the states lies in shells that aren't named, such as most elements' outer s, or in no orbital, as between the atoms.", "The remaining notes are on the crystal's structure and ground state.", "In a crystal of molecules, the gap in r²SCAN+rVV10 was typically 35 to 45% narrower than by G₀W₀ in our tests."], "caution": "Some of these results are doubtful; see the notes after them.", "structure": {"cell": {"a": 7.135, "b": 7.724, "c": 8.795, "alpha": 78.44, "beta": 72.47, "gamma": 68.8}, "sites": [["C", "2i", 0.0648, 0.1968, 0.0308], ["C", "2i", 0.1819, 0.0261, 0.0859], ["C", "2i", 0.2543, 0.1489, 0.7648], ["C", "2i", 0.3419, 0.9078, 0.9761], ["C", "2i", 0.3758, 0.9763, 0.8117], ["H", "2i", 0.0024, 0.3823, 0.8326], ["H", "2i", 0.0616, 0.7096, 0.8901], ["H", "2i", 0.1264, 0.3534, 0.3149], ["H", "2i", 0.1506, 0.982, 0.2133], ["H", "2i", 0.1725, 1.025, 0.4862], ["H", "2i", 0.2434, 0.4979, 0.2881], ["H", "2i", 0.2725, 0.207, 0.6408], ["H", "2i", 0.4222, 0.5171, 0.6495], ["H", "2i", 0.434, 0.6953, 0.1439], ["H", "2i", 0.4183, 0.3356, 0.056], ["H", "2i", 0.496, 0.8925, 0.7225], ["P", "2i", 0.2205, 0.7241, 0.5074], ["O", "2i", 0.0114, 0.2203, 0.4694], ["O", "2i", 0.1899, 0.4358, 0.2311], ["O", "2i", 0.2733, 0.6022, 0.6651], ["O", "2i", 0.2875, 0.9013, 0.4893], ["O", "2i", 0.3516, 0.6132, 0.3654], ["N", "2i", 0.1011, 0.2564, 0.8729], ["N", "2i", 0.4558, 0.7376, 0.0246]], "relaxed_in": "r²SCAN+rVV10", "starting_structure": "a measured one from the Crystallography Open Database"}, "values": {"filled_shells": {"C 2p": {"electrons_per_atom": 2.8, "centre_eV": -5.19, "lower_mark_eV": -10.0, "upper_mark_eV": -1.2}, "H 1s": {"electrons_per_atom": 0.5, "centre_eV": -6.95, "lower_mark_eV": -10.2, "upper_mark_eV": -4.0}, "P 3p": {"electrons_per_atom": 1.1, "centre_eV": -5.96, "lower_mark_eV": -8.6, "upper_mark_eV": -3.2}, "O 2p": {"electrons_per_atom": 5.0, "centre_eV": -3.69, "lower_mark_eV": -8.1, "upper_mark_eV": -1.4}, "N 2p": {"electrons_per_atom": 3.9, "centre_eV": -5.83, "lower_mark_eV": -10.4, "upper_mark_eV": -0.5}}, "shares_within_0.3_eV_of_the_valence_band_top_percent": {"N 2p": 60, "C 2p": 37, "O 2p": 1, "the rest": 1}, "shares_within_0.3_eV_of_the_conduction_band_bottom_percent": {"C 2p": 75, "N 2p": 19, "H 1s": 1, "the rest": 5}, "shares_of_the_highest_filled_state_percent": {"N 2p": 60, "C 2p": 37, "O 2p": 1, "the rest": 1}, "shares_of_the_lowest_empty_state_percent": {"C 2p": 62, "N 2p": 32, "the rest": 5}}, "ground_state": {"method": "r²SCAN+rVV10", "program": "our DFT code", "energy_above_hull_meV_per_atom": 112, "magnetic_order": "none"}, "notes_on_the_results": {"notes": ["What a shell has below the lowest energy that is counted, as in the 2s bands of N, O and F, is left out, so its count can be short. That limit may run through a band here, so the marks and centres of C 2p, H 1s and N 2p may depend on it."]}, "run_times": {"this_property": ["Our DFT code, r²SCAN+rVV10 single point with density of states (48 atoms, 48 k-points, 504-point k-mesh for the density of states): 87 s on 16 vCPUs (AMD EPYC)."]}}